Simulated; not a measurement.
{"material": "amorphous Sb₂₀Te₈₀", "family": "chalcogenide glasses", "design": {"Ge": 0, "As": 0, "Sb": 20, "Si": 0, "Ga": 0, "chalcogens": {"Te": 100}}, "nominal_atomic_percent": {"Sb": 20, "Te": 80.0}, "method": "One small cell of this glass, which a learned potential quenched from the melt. r²SCAN-D3 in the DFT code relaxed the atoms without spin, in a cell whose volume the potential had set, and HSE06 was run on the result. A gap lies between a cell's highest filled and lowest empty levels at Γ. The gap without tail states leaves about four orbitals per hundred atoms out of each band. The formation energy is from the elements' crystals, with no correction. The quench is many orders of magnitude faster than any real melt's, and the glass has no hydrogen or pores, so a deposited film may be denser or lighter. This composition may crystallise or unmix when it is really melted. In tests r²SCAN-D3 lowered the potential's resting cells by 20 to 75 meV/atom, so the potential's structures are approximate. No glass with Sb and without Ge was compared with measurements. In such selenides this potential has given Sb four Se at 2.72 Å, where measured Ge–Ga–Sb–Se glasses have three at 2.58 Å, so this network may be its artefact.", "check_against_measurements": "None of these values has been checked against measurements.", "atoms_in_the_cell": {"Sb": 16, "Te": 64}, "shows_crystalline_order": false, "formation_energy_ev_per_atom": 0.046, "r2scan_gap_ev": 0.263, "r2scan_gap_without_tail_states_ev": 0.85, "hse06_gap_ev": 0.411, "hse06_gap_without_tail_states_ev": 1.108, "relaxation": {"converged": true, "steps": 24, "energy_change_ev": -4.815, "largest_force_left_ev_per_angstrom": 0.057}, "structure_from_the_learned_potential": {"cubic_cell_side_angstrom": 14.032, "positions_angstrom": {"Sb": [[2.871, 13.625, 13.452], [13.969, 7.002, 1.17], [9.094, 0.242, 7.855], [1.981, 4.713, 9.637], [10.83, 10.189, 9.161], [10.016, 4.814, 0.448], [9.109, 11.157, 3.54], [2.072, 10.672, 6.902], [12.664, 2.452, 9.215], [6.817, 8.936, 6.658], [12.711, 10.469, 13.18], [12.47, 6.732, 11.345], [9.665, 0.914, 2.362], [5.656, 13.569, 2.61], [1.641, 6.197, 5.142], [1.017, 12.096, 3.394]], "Te": [[11.552, 2.474, 5.351], [4.969, 10.212, 8.649], [4.122, 12.972, 6.458], [12.953, 8.235, 3.613], [14.018, 1.742, 6.712], [7.434, 1.929, 4.273], [3.922, 11.732, 1.265], [2.521, 3.83, 6.569], [12.515, 10.787, 2.486], [13.852, 12.12, 5.961], [4.368, 3.428, 13.278], [1.035, 12.105, 9.705], [13.677, 0.861, 2.904], [12.079, 0.236, 0.714], [6.904, 5.858, 3.116], [1.272, 1.877, 10.873], [8.861, 4.169, 10.461], [7.499, 6.568, 8.124], [11.433, 7.77, 13.933], [1.246, 5.522, 12.562], [0.537, 8.188, 7.599], [3.228, 0.43, 4.175], [13.703, 9.36, 10.719], [11.909, 13.247, 8.744], [5.06, 7.834, 1.178], [2.721, 9.789, 4.259], [5.261, 5.071, 6.991], [2.026, 1.816, 1.592], [5.054, 3.816, 10.581], [10.482, 13.255, 4.845], [2.848, 7.476, 9.313], [6.514, 11.713, 4.656], [3.438, 8.356, 12.977], [6.309, 11.773, 12.311], [8.38, 12.7, 1.15], [6.454, 1.554, 7.221], [8.208, 0.448, 10.576], [11.237, 3.762, 12.018], [10.018, 11.103, 12.039], [2.599, 5.571, 2.488], [1.373, 9.616, 0.492], [5.271, 0.706, 9.696], [9.289, 8.222, 4.949], [8.379, 2.5, 0.309], [7.868, 6.045, 12.888], [5.302, 6.735, 11.015], [13.326, 5.232, 8.649], [8.464, 11.321, 7.996], [5.5, 0.877, 13.423], [12.843, 4.325, 2.111], [0.032, 3.113, 13.417], [2.5, 0.664, 8.425], [4.413, 7.351, 5.565], [6.8, 9.511, 10.74], [10.035, 7.526, 9.956], [8.907, 4.31, 4.409], [7.577, 8.48, 0.231], [10.919, 13.818, 11.481], [12.568, 5.246, 4.807], [10.07, 3.239, 7.902], [3.601, 11.852, 11.229], [4.944, 3.898, 3.026], [11.545, 8.954, 6.466], [13.914, 13.114, 12.433]]}}, "structure_relaxed_by_dft": {"cubic_cell_side_angstrom": 14.032, "positions_angstrom": {"Sb": [[3.06, 13.502, 13.731], [0.057, 7.68, 1.544], [8.83, 0.796, 8.231], [1.902, 4.934, 9.725], [11.346, 9.331, 8.313], [10.098, 4.957, 0.701], [9.539, 11.348, 3.937], [2.386, 10.627, 6.202], [12.423, 2.746, 9.361], [7.182, 8.561, 6.38], [12.807, 10.507, 12.734], [12.587, 6.741, 11.579], [9.974, 1.106, 2.31], [5.89, 13.59, 2.776], [1.806, 6.317, 5.018], [0.369, 12.092, 3.781]], "Te": [[11.212, 3.217, 5.369], [4.647, 10.328, 8.016], [5.745, 12.721, 6.933], [13.081, 9.069, 3.777], [13.214, 1.842, 6.774], [7.976, 1.567, 4.438], [4.581, 11.625, 1.168], [2.204, 4.07, 6.683], [12.344, 11.302, 2.038], [12.772, 11.985, 6.078], [4.466, 3.59, 13.661], [0.947, 12.022, 9.108], [13.843, 0.833, 3.162], [12.363, 0.009, 0.224], [6.888, 5.5, 2.443], [1.159, 1.987, 10.427], [8.707, 3.749, 10.972], [7.462, 6.552, 8.274], [11.621, 7.989, 0.2], [1.375, 5.621, 12.692], [1.088, 8.402, 7.302], [3.705, 13.952, 4.739], [0.119, 9.036, 10.753], [11.23, 13.853, 9.594], [4.877, 7.6, 1.185], [3.456, 9.399, 3.906], [4.991, 5.031, 7.569], [2.454, 1.287, 2.542], [4.75, 4.005, 10.855], [10.652, 13.589, 5.275], [3.282, 7.629, 9.168], [6.7, 11.347, 4.409], [3.211, 8.564, 13.114], [6.379, 11.711, 11.824], [8.74, 12.744, 1.448], [5.832, 2.346, 7.051], [7.374, 0.759, 10.655], [11.277, 3.791, 12.268], [10.1, 10.678, 11.605], [2.503, 5.195, 2.324], [1.371, 10.008, 0.627], [4.737, 0.622, 9.138], [9.247, 7.54, 4.612], [8.474, 2.601, 0.494], [7.962, 6.3, 12.787], [5.302, 6.806, 11.268], [13.201, 5.596, 8.84], [9.02, 10.578, 7.347], [5.406, 1.02, 13.769], [12.734, 4.064, 1.697], [0.332, 3.033, 13.057], [1.822, 0.317, 7.891], [4.509, 7.164, 5.194], [6.663, 9.435, 10.328], [10.046, 7.946, 10.448], [8.313, 4.539, 4.661], [7.375, 8.543, 0.325], [10.233, 13.736, 12.271], [12.543, 5.402, 4.118], [9.658, 3.631, 8.249], [3.706, 12.225, 11.185], [4.751, 3.766, 3.099], [11.106, 6.985, 6.663], [0.052, 12.974, 11.68]]}}, "run_times": ["a learned potential's quench at 0.5 K/ps in LAMMPS, 4 melts to a run, 4 runs (400 atoms): 5,866 to 5,927 s each on 4 vCPUs (AMD EPYC).", "a learned potential's quench of 6 small cells in LAMMPS (80 atoms): 299 s on 4 vCPUs (AMD EPYC).", "r²SCAN-D3 relaxation, 6 runs (80 atoms): 331 to 636 s each on 16 vCPUs (AMD EPYC).", "r²SCAN-D3 single point, 6 runs (80 atoms): 13 to 20 s each on 16 vCPUs (AMD EPYC).", "HSE06 single point, 6 runs (80 atoms): 42 to 78 s each on 16 vCPUs (AMD EPYC)."]}